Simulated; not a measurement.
{"formula": "MoTe2", "space_group": "P6_3/mmc", "property": "a dopant's or impurity's charge states, levels and formation energy", "of": {"defect": "Nb on Mo's site"}, "series": ["Guests on Mo's site in MoTe2 (P6_3/mmc)", "Nb on Mo's site in different crystals"], "results": {"r²SCAN+rVV10": {"method": {"name": "r²SCAN+rVV10 supercell at one k-point, searched from several starting structures in PBEsol, corrected for its size, and set against HSE06's band edges, with the energies of the states that are stable or nearly so from a larger supercell of 114 atoms at four k-points", "program": "VASP 6.6.1 for the supercells and the alignment of the band edges, and our DFT code for the host's permittivities, gap in HSE06 and competing phases, with our own scripts for the search, the relaxations and the size correction", "known_error": "As it's run here, against 33 measured levels of 4d and 5d metals on a site (21 in Si or Ge), this method was 0.18 eV off on average, or 14% of the gap (35% at worst), and mostly too high, where guessing mid-gap is 26% off. Any that it didn't find in the gap (5) count as at its edge. That passed our mark. As it's run here, 16 levels of single donors were 0.12 eV from measured ones on average, or 39% of their mean depth. It gave no value for 4 more, which may be the harder ones. The tests of the method as it's run here weren't blind: the calculation, and our rules for which values count, were refined after results on those cases had been seen, though nothing was fitted to them. With earlier builds and no larger supercell, a blind test missed our pass mark on 20 donors, whose depths were 0.15 eV from measured ones on average (75% of the mean depth). Formation energies were checked only for 8 interstitial 3d metals in Si, and were 0.43 eV (16%) from measured ones on average, and mostly too low.", "formation_energies": "They are VASP's, all raised by 0.01 eV, which is our DFT code's difference from it on single points at a charge of −1, each with its own elements. That is because VASP's PAW files here are lighter."}, "values": {"host_band_gap_in_HSE06_eV": 1.19, "stable_charges": [0, -1], "transition_levels": [{"charges": "0/-1", "rests_on": "a hydrogen-like model with r²SCAN's band mass", "above_valence_band_eV": 0.08, "below_conduction_band_eV": 1.11, "kind": "shallow acceptor"}], "formation_energy_with_fermi_level_at_valence_band_top_eV": {"0": 0.36, "-1": 0.43}, "formation_energy_with_fermi_level_in_mid_gap_eV": -0.16, "growth_for_these_energies": {"favours_the_defect": "most", "chemical_potentials_from_elements_at_0_K_eV": {"Nb": -0.93, "Mo": -0.2}, "in_equilibrium_with": ["solid NbTe₂ from the Materials Project"]}}, "bader_charges": {"method": "Bader's partition of r²SCAN+rVV10's density in our DFT code, on VASP's structures and spins, in units of e. They are usually much smaller than formal charges.", "by_the_cell's_charge": {"−1": {"guest": 1.17, "atom_that_it_replaces": 0.68, "nearest_neighbours": [{"element": "Te", "count": 6, "mean_charge": -0.46, "in_the_perfect_crystal": -0.34}]}}}, "second_code": {"method": "Our DFT code repeated the stable states in r²SCAN+rVV10 as single points on VASP's structures and spins, with its own PAW files and its own energies of the elements. It then searched each for a lower electronic state, with the spin free and the atoms held. The structures, the band edges, any change in a larger supercell and any hydrogen-like estimate are taken from the first calculation, so those aren't checked.", "formation_energy_from_the_elements_in_mid_gap": {"VASP_eV": -0.89, "dft_eV": -0.88, "difference_as_percent": 0.7}, "search_by_charge": {"−1": "It found no state more than 0.05 eV lower."}}}, "HSE06": {"method": {"name": "HSE06 supercell at one k-point, with the atoms relaxed from where r²SCAN+rVV10 left them after a search in PBEsol, and corrected for its size, with r²SCAN+rVV10's changes of energy in a larger supercell of 114 atoms at four k-points", "program": "Our DFT code, after the semilocal runs in VASP 6.6.1, with our own scripts for the search, the relaxations and the size correction", "known_error": "As it's run here, against 33 measured levels of 4d and 5d metals on a site (21 in Si or Ge), this method was 0.12 eV off on average, or 10% of the gap (32% at worst), and mostly too high, where guessing mid-gap is 26% off. Any that it didn't find in the gap (6) count as at its edge. That passed our mark. As it's run here, 19 levels of single donors were 0.10 eV from measured ones on average, or 32% of their mean depth. It gave no value for 1 more, which may be the harder ones. The tests of the method as it's run here weren't blind: the calculation, and our rules for which values count, were refined after results on those cases had been seen, though nothing was fitted to them. With an earlier build of VASP, no larger supercell and the atoms held, a blind test missed our pass mark on 20 donors, whose depths were 0.13 eV from measured ones on average (59% of the mean depth)."}, "values": {"host_band_gap_eV": 1.21, "stable_charges": [0, -1], "transition_levels": [{"charges": "0/-1", "above_valence_band_eV": 0.13, "below_conduction_band_eV": 1.08, "doubt": "Its hole may be widely spread, which in so small a cell makes it too deep"}]}}, "DD-RSH-CAM": {"method": {"name": "DD-RSH-CAM supercell at one k-point, with the atoms relaxed from where r²SCAN+rVV10 left them after a search in PBEsol, and corrected for its size, with r²SCAN+rVV10's changes of energy in a larger supercell of 114 atoms at four k-points", "program": "Our DFT code, after the semilocal runs in VASP 6.6.1, with our own scripts for the search, the relaxations and the size correction", "known_error": "As it's run here, against 31 measured levels of 4d and 5d metals on a site (21 in Si or Ge), this method was 0.17 eV off on average, or 13% of the gap (32% at worst), and mostly too high, where guessing mid-gap is 25% off. Any that it didn't find in the gap (6) count as at its edge. That passed our mark. It gave no value for 2 more. As it's run here, 20 levels of single donors were 0.15 eV from measured ones on average, or 50% of their mean depth, and mostly too deep. The tests of the method as it's run here weren't blind: the calculation, and our rules for which values count, were refined after results on those cases had been seen, though nothing was fitted to them. With an earlier build of VASP, no larger supercell and the atoms held, a blind test missed our pass mark on 17 donors, whose depths were 0.19 eV from measured ones on average (79% of the mean depth)."}, "values": {"host_band_gap_eV": 1.14, "stable_charges": [0, -1], "transition_levels": [{"charges": "0/-1", "above_valence_band_eV": 0.16, "below_conduction_band_eV": 0.98, "doubt": "Its hole may be widely spread, which in so small a cell makes it too deep"}]}}}, "agreement": "The functionals r²SCAN+rVV10, HSE06 and DD-RSH-CAM agree that this defect can turn negative (an acceptor level), and that it is stable at a charge of 0 and −1. A level counts here however deep it is, and needn't dope the crystal. The one level that can be compared is (0/−1): r²SCAN+rVV10, HSE06 and DD-RSH-CAM put it 7%, 11% and 14% of the way up their gaps, and differ by 7% of the gap. In r²SCAN+rVV10 it is taken as shallow, with a hydrogen-like model's depth. These results aren't independent: the hybrids start from r²SCAN+rVV10's structures and spins, or from each other's, and try no other charge, and r²SCAN+rVV10 takes HSE06's band edges.", "formation_energy_from_the_elements_in_mid_gap": {"about": "The guest comes from its element at 0 K, and any atom that it replaces returns to its own, so no compound limits their chemical potentials. The Fermi level is in the middle of HSE06's gap, and each method has its own lowest charge there. The elements have r²SCAN's structures and magnetic orders in each method, but for weak moments and moves worth under 0.05 eV, and any change that r²SCAN found in a larger supercell is added in each. Unless it's noted otherwise, the r²SCAN and rev-vdW-DF2 values are VASP's, shifted by our DFT code's difference from it on single points in r²SCAN. The HSE06 value comes from the same code and supercells as its levels, with no dispersion forces. The rev-vdW-DF2 value comes from single points in VASP on r²SCAN's structures and spins, at each charge within 0.5 eV of the lowest in r²SCAN. HSE06's and rev-vdW-DF2's formation energies haven't been checked against measurements. HSE06's value rests on elemental Mo and Nb, and a hybrid is poorly suited to a metal with partly filled d bands.", "r²SCAN+rVV10": {"program": "VASP, shifted towards our DFT code", "charge": -1, "energy_eV": -0.88}, "HSE06": {"program": "our DFT code", "charge": -1, "energy_eV": -1.1, "by_charge_with_fermi_level_at_valence_band_top_eV": {"0": -0.63, "−1": -0.49}}, "rev-vdW-DF2": {"program": "VASP, shifted towards our DFT code", "charge": -1, "energy_eV": -0.81}, "agreement": {"on_the_sign": "they agree", "spread_eV": 0.29, "spread_as_percent_of_the_mean_size": 31}}, "explaining_quantities": {"about": "These are for the first supercell, and the charges that came out stable, except those whose energy is only an estimate. Each functional relaxes from the last one's structure, and stops once it's predicted to gain under 8 meV more (16 in r²SCAN, after its first step), so distances may be a few hundredths of an Å off its own minimum, or still the last one's. One k-point can split bonds that should be equal, by as much as 6% for a soft centre in a narrow gap, and so a splitting of that size doesn't show a real distortion. A guest's move off its site may be false too. Orbitals are Kohn–Sham ones at the supercell's one k-point, which misses the band edges, and count from that functional's own valence-band top with no correction for the cell's charge, so they aren't transition levels. The nearest atoms needn't all be bonded.", "host_band_edges_on_r²SCAN+rVV10's_structure_with_the_mean_potentials_aligned": {"r²SCAN+rVV10": {"valence_band_top_eV": 0.0, "conduction_band_bottom_eV": 0.86}, "HSE06": {"valence_band_top_eV": -0.25, "conduction_band_bottom_eV": 0.94}}, "host_static_permittivity_in_r²SCAN_principal_values": [8.9, 20.4, 20.4], "r²SCAN+rVV10": {"moments_and_shares": "within VASP's atomic spheres", "nearest_atoms_of_the_replaced_atom_Å": {"Te": [2.71, 2.71, 2.72, 2.72, 2.72, 2.72]}, "by_charge": {"-1": {"no_atom_moved_in_this_functional": true, "nearest_atoms_Å": {"Te": [2.76, 2.76, 2.77, 2.77, 2.77, 2.77]}, "guest_off_its_site_Å": 0.0, "largest_move_of_a_host_atom_Å": 0.05, "the_cell's_moment_μB": 0, "highest_filled_orbital": {"eV": 0.06, "percent_on_the_guest": 8}, "lowest_empty_orbital": {"eV": 1.15, "percent_on_the_guest": 0}}}}, "HSE06": {"moments_and_shares": "Hirshfeld's and Voronoi's, in our DFT code", "nearest_atoms_of_the_replaced_atom_Å": {"Te": [2.7, 2.7, 2.71, 2.71, 2.71, 2.71]}, "by_charge": {"0": {"no_atom_moved_in_this_functional": true, "nearest_atoms_Å": {"Te": [2.75, 2.75, 2.75, 2.75, 2.76, 2.76]}, "guest_off_its_site_Å": 0.0, "largest_move_of_a_host_atom_Å": 0.05, "the_cell's_moment_μB": 1, "moment_on_the_guest_μB": 0.05, "highest_filled_orbital": {"eV": -0.13, "percent_on_the_guest": 5}, "lowest_empty_orbital": {"eV": 0.27, "percent_on_the_guest": 7}}, "-1": {"no_atom_moved_in_this_functional": true, "nearest_atoms_Å": {"Te": [2.75, 2.75, 2.75, 2.75, 2.76, 2.76]}, "guest_off_its_site_Å": 0.0, "largest_move_of_a_host_atom_Å": 0.05, "the_cell's_moment_μB": 0, "highest_filled_orbital": {"eV": 0.06, "percent_on_the_guest": 7}, "lowest_empty_orbital": {"eV": 1.5, "percent_on_the_guest": 0}}}}, "DD-RSH-CAM": {"moments_and_shares": "Hirshfeld's and Voronoi's, in our DFT code", "nearest_atoms_of_the_replaced_atom_Å": {"Te": [2.7, 2.7, 2.71, 2.71, 2.71, 2.71]}, "by_charge": {"0": {"no_atom_moved_in_this_functional": true, "nearest_atoms_Å": {"Te": [2.75, 2.75, 2.75, 2.76, 2.76, 2.76]}, "guest_off_its_site_Å": 0.0, "largest_move_of_a_host_atom_Å": 0.05, "the_cell's_moment_μB": 1, "moment_on_the_guest_μB": 0.04, "highest_filled_orbital": {"eV": -0.12, "percent_on_the_guest": 6}, "lowest_empty_orbital": {"eV": 0.3, "percent_on_the_guest": 7}}, "-1": {"no_atom_moved_in_this_functional": true, "nearest_atoms_Å": {"Te": [2.75, 2.75, 2.75, 2.76, 2.76, 2.76]}, "guest_off_its_site_Å": 0.0, "largest_move_of_a_host_atom_Å": 0.05, "the_cell's_moment_μB": 0, "highest_filled_orbital": {"eV": 0.06, "percent_on_the_guest": 7}, "lowest_empty_orbital": {"eV": 1.45, "percent_on_the_guest": 0}}}}}, "structure": {"host": {"relaxed_in": "r²SCAN+rVV10", "relaxed_by": "our DFT code", "cell": {"a": 3.542, "c": 14.181}, "sites": [["Mo", "2c", "1/3", "2/3", 0.25], ["Te", "4f", "1/3", "2/3", 0.6235]], "starting_structure": "a measured one from the Crystallography Open Database"}, "defect_in_r²SCAN+rVV10": {"supercell_vectors_Å": [[10.627, 0.0, 0.0], [5.313, 9.203, 0.0], [0.0, 0.0, 14.181]], "the_16_nearest_atoms_from_the_guest_by_charge_Å": {"-1": [["Te", -1.8, -1.03, 1.82], ["Te", -1.8, -1.03, -1.82], ["Te", 1.81, -1.03, 1.82], ["Te", 1.81, -1.03, -1.82], ["Te", 0.0, 2.09, 1.82], ["Te", 0.0, 2.09, -1.82], ["Mo", 1.78, -3.06, 0.0], ["Mo", 3.55, -0.01, 0.0], ["Mo", -1.77, 3.08, 0.0], ["Mo", -1.79, -3.07, 0.0], ["Mo", -3.56, -0.01, 0.0], ["Mo", 1.76, 3.09, 0.0], ["Te", 0.0, -4.08, 1.78], ["Te", 0.0, -4.08, -1.78], ["Te", -3.53, 2.05, 1.78], ["Te", -3.53, 2.05, -1.78]]}}}, "notes": {"on all the methods": ["Charges from +1 to −1 were calculated, in a supercell of 54 atoms whose images lie 10.6 Å apart. There, at one mean-value k-point, away from Γ, VASP relaxed 19 defect structures with PBEsol, and then, with r²SCAN+rVV10, the best at each charge that the defect held. A relaxation stops, often at its first step in the second functional, once it is predicted to gain under 4 meV more in the first or 8 meV in the second (16 after its first step), and that gain is counted. One that runs out of steps may have up to 50 meV left. The size correction (after Kumagai and Oba) uses a static permittivity of 9 to 20 by axis. That correction takes the crystal as uniform, and served for the search's comparisons of sites, structures and spins in PBEsol and r²SCAN+rVV10, and for relaxation energies. For the formation energies and levels it was then replaced, in each functional and supercell, by a like correction for a Gaussian charge in a stack of dielectric slabs, one for each layer, with 0.5 Å of vacuum between them and the same overall permittivities. That includes a dipole across the nearest gap between layers, whose size was matched to the far atoms' potentials. None of the tests against measurements used the slabs. Of the structures in PBEsol, 8 began from random distortions, at charges of 0 and −1. Where PBEsol left other forms near the best there, the lowest few were relaxed in r²SCAN+rVV10 too. That stage found no clearly lower state that is counted.", "Only the nearest neighbours are listed, so longer bonds may be left out.", "Every value leaves out spin–orbit coupling, which in r²SCAN+rVV10 hardly changes the host's gap.", "The host was relaxed with its symmetry kept. On a coarser k-mesh that both codes took, VASP's gap with the supercell's PAW files differs from our DFT code's in HSE06 by −0.004 eV (−0.3%), and in DD-RSH-CAM by +0.008 eV (+0.7%).", "DD-RSH-CAM's share of exact exchange comes from the electronic permittivity in r²SCAN, and wasn't made self-consistent. Fitted to the screening in the random-phase approximation on r²SCAN's bands, its inverse range is 1.32 Å⁻¹.", "The search can still miss a lower structure. In 91 settled defects of a random sample, twelve further random starting structures at each charge that they held lowered the least energy at some Fermi level by over 0.1 eV in 11, in r²SCAN's first supercell. The median of those falls was 0.4 eV (17% of the gap), and the largest 1.9 eV. Counting unstable charges too, 27 of 424 states fell by over 0.1 eV. This record's values include no such further random structures.", "To scale any error here, 0.1 eV is 8.4% of this crystal's gap in HSE06. The tests and other runs of ours that the methods' notes cite mostly used earlier builds of the programs."], "on r²SCAN+rVV10": ["Aligned by the mean electrostatic potential, HSE06's valence-band top lies 0.25 eV below r²SCAN+rVV10's, and its conduction-band bottom 0.08 eV above r²SCAN+rVV10's, whose gap is 0.86 eV with the supercell's settings. Unless it is said below, a deep level stays put while those edges move, so its depth changes by that edge's shift.", "With r²SCAN+rVV10, VASP also relaxed the states that are stable or nearly so in a larger supercell, of 114 atoms whose images lie 15.4 Å apart, and corrected them likewise. That changed their energies by −0.03 eV at 0 and −0.04 eV at −1. In that cell they and the perfect crystal were last relaxed with four k-points in place of one, which by itself changed their energies by up to 0.01 eV, except that a state with a trapped or a widely spread carrier kept one, and takes that change from a state without it. The results include those changes, while the structures are the first cell's. Any other charge takes the change of the nearest one that was repeated. Counting from the valence-band top, the first cell alone gave (0/−1) shallow, about 0.076 eV from the valence-band top by a hydrogen-like model.", "The level (0/−1) is shallow: no deeper state of its hole was found by a search that began in PBEsol, and a hydrogen-like model with a calculated band mass of 1.3 free-electron masses binds it by roughly 0.076 eV.", "At a charge of −1, it has 6 Te at 2.77 Å, where Mo had 6 Te at 2.72 Å.", "Each layer's mean position in its plane was held, since in a supercell one defect can make whole layers slide, as it couldn't in a large crystal. Where Nb has a partly filled d or f shell, its levels are less sure, since r²SCAN misplaces such a shell.", "With the Fermi level less than 0.76 eV below the conduction-band bottom its energy is below zero, so it would form until it had pushed the Fermi level back.", "The chemical potentials rest on energies at 0 K in r²SCAN+rVV10, by our DFT code, of the elements, the host and any competing phases, each relaxed within its symmetry and searched for lower magnetic states in small cells. Those phases were picked from lists of known and predicted crystals by earlier calculations and learned potentials' estimates, so one may have been missed. Unmeasured cells that seem to be only the host with a little of the guest weren't counted.", "The formation energy depends only on the difference between the two chemical potentials, and other pairs may give the same."], "on HSE06": ["Our DFT code then relaxed the perfect cell and two of the defect's structures in HSE06, on the same lattice but without dispersion forces. The perfect cell's atoms moved by up to 0.02 Å, which gained 0.13 eV, and the defect's structures were given the same moves beforehand. The valence-band top and the gap of 1.21 eV are HSE06's by our DFT code for the crystal's own cell, whose atoms were relaxed likewise, but on a k-mesh and with its symmetry kept. That widened the gap by 0.02 eV.", "A carrier is widely spread in the hybrid. In so small a cell such a hole's exchange with itself and the size correction tend to make its level too deep, and it may really be shallow.", "At each structure's end our DFT code searched for a lower electronic state, with the net spin free. The atoms were held in that search, so it can miss a state that is lower only once they have moved. For the states that count it found none more than 0.03 eV lower.", "With r²SCAN+rVV10, VASP also relaxed the states that are stable or nearly so in a larger supercell, of 114 atoms whose images lie 15.4 Å apart, and corrected them likewise. That changed their energies by −0.03 eV at 0 and −0.04 eV at −1. In that cell they and the perfect crystal were last relaxed with four k-points in place of one, which by itself changed their energies by up to 0.01 eV, except that a state with a trapped or a widely spread carrier kept one, and takes that change from a state without it. HSE06 wasn't run in that cell, and its energies at those charges are given the same changes. Any other charge takes the change of the nearest one that was repeated.", "As the Fermi level rises through the gap, the defect's charge goes from 0 to −1. (0/−1) lies 0.13 eV above the valence-band top and 1.08 eV below the conduction-band bottom. No positive state was found to be stable in the gap.", "Counting from the valence-band top, the study from r²SCAN+rVV10's energies, in HSE06's gap of 1.19 eV on r²SCAN's structure, has (0/−1) shallow, about 0.076 eV from the valence-band top by a hydrogen-like model.", "At a charge of 0, with one unpaired electron and 60% of the atoms' spin on six Mo, it has 6 Te at 2.75 Å, where Mo had 6 Te at 2.71 Å. At a charge of −1, it has 6 Te at 2.75 Å, where Mo had 6 Te at 2.71 Å.", "The defect's own relaxation in HSE06 gained 0.00 eV at 0 and 0.00 eV at −1. At a charge of 0 a carrier has a wide orbital, which in so small a cell gains up to 0.09 eV too much by exchange with itself, so it may be bound that much less.", "Each layer's mean position in its plane was held, since in a supercell one defect can make whole layers slide, as it couldn't in a large crystal. Where Nb has a partly filled d or f shell, its levels are less sure, since its starting structures and spins come from semilocal functionals, and a hybrid too can misplace such a shell."], "on DD-RSH-CAM": ["Our DFT code then relaxed the perfect cell and two of the defect's structures in DD-RSH-CAM, on the same lattice but without dispersion forces. The perfect cell's atoms moved by up to 0.02 Å, which gained 0.09 eV, and the defect's structures were given the same moves beforehand. The valence-band top and the gap of 1.14 eV are DD-RSH-CAM's by our DFT code for the crystal's own cell, whose atoms were relaxed likewise, but on a k-mesh and with its symmetry kept. That widened the gap by 0.01 eV. DD-RSH-CAM's share of exact exchange falls from 100% at short range to 6% at long range, which is the inverse of the crystal's electronic permittivity, and is half way between at 0.4 Å. Where a band edge is made of d levels whose shell isn't full, DD-RSH-CAM's gap can be far too wide: by 1 to 3 eV in the monoxides from MnO to NiO (Liu et al., 2020, J. Phys.: Condens. Matter 32, 015502). In our tests it is 0.7 eV too wide in TiO₂, whose shell is empty, and in LiCoO₂, whose cobalt has no moment, it is 6.5 eV where HSE06 gives 4.2.", "A carrier is widely spread in the hybrid. In so small a cell such a hole's exchange with itself and the size correction tend to make its level too deep, and it may really be shallow.", "At each structure's end our DFT code searched for a lower electronic state, with the net spin free. The atoms were held in that search, so it can miss a state that is lower only once they have moved. For the states that count it found none more than 0.03 eV lower.", "With r²SCAN+rVV10, VASP also relaxed the states that are stable or nearly so in a larger supercell, of 114 atoms whose images lie 15.4 Å apart, and corrected them likewise. That changed their energies by −0.03 eV at 0 and −0.04 eV at −1. In that cell they and the perfect crystal were last relaxed with four k-points in place of one, which by itself changed their energies by up to 0.01 eV, except that a state with a trapped or a widely spread carrier kept one, and takes that change from a state without it. DD-RSH-CAM wasn't run in that cell, and its energies at those charges are given the same changes. Any other charge takes the change of the nearest one that was repeated.", "As the Fermi level rises through the gap, the defect's charge goes from 0 to −1. (0/−1) lies 0.16 eV above the valence-band top and 0.98 eV below the conduction-band bottom. No positive state was found to be stable in the gap.", "Counting from the valence-band top, the study from r²SCAN+rVV10's energies, in HSE06's gap of 1.2 eV, has (0/−1) shallow, about 0.076 eV from the valence-band top by a hydrogen-like model.", "At a charge of 0, with one unpaired electron and 64% of the atoms' spin on six Mo, it has 6 Te at 2.75 Å, where Mo had 6 Te at 2.71 Å. At a charge of −1, it has 6 Te at 2.75 Å, where Mo had 6 Te at 2.71 Å.", "The defect's own relaxation in DD-RSH-CAM gained 0.00 eV at 0 and 0.00 eV at −1. At a charge of 0 a carrier has a wide orbital, which in so small a cell gains up to 0.11 eV too much by exchange with itself, so it may be bound that much less.", "The following capture's numbers are only for information, and aren't settled, since a carrier has a wide orbital, which so small a cell confines. At a charge of 0 the defect can capture an electron from the conduction-band bottom, which frees 0.98 eV. The atoms then move, by 0.0 amu^½ Å in mass-weighted distance, and give 0.01 eV to phonons, so the emission peaks at 0.97 eV. They relax too little within the cell for the phonons' energy to be told from noise, but by a classical estimate the band is 0.05 eV wide at half its height at 300 K. The two states' parabolas cross 23.7 eV up, which is the classical barrier to capture without light. Any error in DD-RSH-CAM's gap passes into these energies.", "Each layer's mean position in its plane was held, since in a supercell one defect can make whole layers slide, as it couldn't in a large crystal. Where Nb has a partly filled d or f shell, its levels are less sure, since its starting structures and spins come from semilocal functionals, and a hybrid too can misplace such a shell."]}, "run_times": ["HSE06 single point, with a search for lower states, in our DFT code (54 atoms): 388 s on 8 vCPUs (AMD EPYC).", "HSE06 relaxation, with a search for lower states, in our DFT code, 3 runs (54 atoms): 198 to 1,513 s each on 8 vCPUs (AMD EPYC, Intel Xeon).", "HSE06 band edges of the host in our DFT code (6 atoms): 5 s on 16 vCPUs (AMD EPYC).", "HSE06 relaxation of the host's own cell in our DFT code (6 atoms): 12 s on 8 vCPUs (AMD EPYC).", "HSE06 band edges of the host in our DFT code (6 atoms): 23 s on 8 vCPUs (Intel Xeon).", "DD-RSH-CAM single point, with a search for lower states, in our DFT code, 2 runs (54 atoms): 269 to 519 s each on 8 vCPUs (AMD EPYC, Intel Xeon).", "DD-RSH-CAM relaxation, with a search for lower states, in our DFT code, 3 runs (54 atoms): 305 to 3,164 s each on 8 vCPUs (AMD EPYC, Intel Xeon).", "DD-RSH-CAM band edges of the host in our DFT code (6 atoms): 8 s on 16 vCPUs (AMD EPYC).", "DD-RSH-CAM relaxation of the host's own cell in our DFT code (6 atoms): 12 s on 8 vCPUs (AMD EPYC).", "DD-RSH-CAM band edges of the host in our DFT code (6 atoms): 22 s on 8 vCPUs (Intel Xeon).", "HSE06 single point of a reference in our DFT code, 2 runs (1 atoms): 11 to 20 s each on 8 vCPUs (AMD EPYC).", "r²SCAN+rVV10 single point, with a search for lower states, in our DFT code, 2 runs (54 atoms): 200 to 318 s each on 8 vCPUs (AMD EPYC, Intel Xeon).", "r²SCAN+rVV10 single point of a reference in our DFT code, 2 runs (1 atoms): 3 to 4 s each on 8 vCPUs (AMD EPYC)."]}